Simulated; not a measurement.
{"material": "MoNi₃ on AlP(001)", "family": "metallic compounds on III–V and II–VI semiconductors", "design": {"semiconductor": "AlP", "face": "(001)", "contact": "MoNi3"}, "name": "MoNi₃ on AlP(001)", "semiconductor": "AlP", "semiconductor_face": "(001)", "contact": "MoNi3", "contact_structure": "relaxed from COD 1522820", "contact_space_group": "Pmmn", "spin": "none, so any magnetic order is left out", "terminating_element": null, "segregated_element": null, "method": "Periodic cells of alternating semiconductor and contact, each with two interfaces and its own orientation of the contact, which takes the strain. The learned potential PET-MAD chose each cell's endings and arrangement. Our DFT code then relaxed all but the semiconductor's middle in r²SCAN (PAW, 480 eV). A barrier joins r²SCAN's Fermi level to the bulk's HSE06 band edges through the electrostatic potential in that middle, with spin–orbit coupling in the valence edge. It and the interface energy are means of the cell's two interfaces. The interface energy is against the bulk semiconductor and the strained contact, whose strain energy is the learned potential's, at the chemical potentials given, which are in the middle of any range that is left free, and against the pure element for any added atoms. That with no reservoir has each cell at the potentials that favour it least, of those that the two crystals allow. A relaxation has settled once its forces are under 0.12 eV/Å and the next step promises under 0.03 eV, or once they are under 0.35 eV/Å and two steps have gained under 0.03 eV.", "check_against_measurements": {"summary": "This method failed its comparison with measurements on such contacts. Against 47 published barriers of cleanly laid contacts on III–V crystals, nearly all pure metals and two on an antimony-covered face, it was 0.30 eV off (root mean square), and 0.19 eV too low on average. The difference between two contacts on one crystal was 0.22 eV off, which is worse than the 0.17 eV of predicting none, though the difference between two semiconductors under one metal did beat that. These compounds, the ordered alloys and interface energies are unchecked. So these values are this method's, and aren't known to be a real contact's.", "properties": {}}, "notes": ["every interface is clean and at 0 K; the search lets the outer 3 to 4 Å of each crystal mix, which for a reactive metal can take up most or all of the contact, as that may be only 11 Å thick", "the search is short and can miss the lowest arrangement, and the barriers have no image lowering or band bending", "the k-mesh is shifted to leave out the zone's centre, so states at a band's very edge aren't sampled; a negative barrier means that the Fermi level lies in the band, and its size is rough", "VASP supplied the band edges' small steps from the k-mesh to the true extrema, and the spin–orbit shift"], "caution": "Some of these results are doubtful; see the notes after them.", "electron_barrier_eV": 0.82, "hole_barrier_eV": 1.44, "hse06_band_gap_eV": 2.26, "interface_energy_J_per_m2": 0.79, "interface_energy_with_no_reservoir_J_per_m2": 1.19, "values_are": "means over the cells", "cells_without_a_result": 0, "barrier_standard_error_eV": 0.08, "barrier_standard_error_is": "from the 0.14 eV by which such a contact's cells usually scatter", "chemical_potentials_against_the_elements_eV": {"Al": -0.75, "P": -0.75, "Mo": -0.11, "Ni": -0.04}, "cells": [{"contact_face": "(110)", "contact_strains_percent": [6.2, -2.1], "area_angstrom2": 89.8, "formula": "Al48Mo18Ni74P51", "electron_barrier_eV": 0.92, "hole_barrier_eV": 1.34, "interface_energy_J_per_m2": 0.68, "depth_of_the_deepest_atom_whose_bonding_differs_from_the_bulks_angstrom": 4.2, "k_mesh": [4, 2, 1], "largest_force_eV_per_angstrom": 0.07, "relaxation_settled": true, "thickest_mixed_layer_angstrom": 3.7, "contact_atoms": 92, "contact_atoms_over_3.6_angstrom_from_the_semiconductors": 40, "structure_from_the_learned_potential": {"lattice_angstrom": [[7.738, 0.0, 0.0], [0.0, 11.608, 0.0], [-2.333, -5.185, 33.392]], "species": ["Ni", "Ni", "Ni", "Ni", "Ni", "Ni", "Mo", "Mo", "Mo", "Mo", "Mo", "Mo", "P", "Ni", "Ni", "Ni", "Ni", "Ni", "Ni", "Ni", "Ni", "Ni", "Ni", "Ni", "Ni", "P", "Ni", "Ni", "Ni", "Ni", "P", "Ni", "Ni", "Al", "Al", "Al", "Al", "Al", "Al", "P", "Ni", "P", "P", "P", "Ni", "P", "P", "Al", "Al", "Al", "Al", "Al", "Al", "P", "P", "P", "P", "P", "P", "Al", "Al", "Al", "Al", "Al", "Al", "P", "P", "P", "P", "P", "P", "Al", "Al", "Al", "Al", "Al", "Al", "P", "P", "P", "P", "P", "P", "Al", "Al", "Al", "Al", "Al", "Al", "P", "P", "P", "P", "P", "P", "Al", "Al", "Al", "Al", "Al", "Al", "P", "P", "P", "P", "P", "P", "Al", "Al", "Al", "Al", "Al", "Al", "P", "P", "P", "P", "P", "P", "Al", "Al", "Al", "Al", "Al", "Al", "P", "P", "P", "P", "P", "Ni", "Ni", "Ni", "Ni", "P", "Ni", "Ni", "Ni", "Ni", "Ni", "Ni", "Ni", "Ni", "Ni", "Ni", "Ni", "Ni", "Ni", "Ni", "Mo", "Mo", "Mo", "Mo", "Mo", "Mo", "Ni", "Ni", "Ni", "Ni", "Ni", "Ni", "Ni", "Ni", "Ni", "Ni", "Ni", "Ni", "Ni", "Ni", "Ni", "Ni", "Ni", "Ni", "Mo", "Mo", "Mo", "Mo", "Mo", "Mo", "Ni", "Ni", "Ni", "Ni", "Ni", "Ni", "Ni", "Ni", "Ni", "Ni", "Ni", "Ni"], "cartesian_positions_angstrom": [[5.851, 9.575, -13.421], [4.113, 6.392, -13.323], [3.264, 1.84, -13.295], [0.674, 5.638, -13.316], [1.498, 10.376, -13.273], [6.641, 2.56, -13.29], [4.603, 3.978, -12.546], [2.03, 7.592, -12.527], [1.153, 3.168, -12.503], [7.067, 0.083, -12.418], [3.949, 11.009, -12.282], [6.482, 7.108, -12.338], [0.2, 9.128, -11.993], [4.288, 8.3, -11.81], [2.548, 5.226, -11.846], [5.102, 1.617, -11.732], [1.762, 0.742, -11.703], [6.894, 4.546, -11.702], [2.186, 9.581, -11.06], [6.142, 9.712, -11.07], [4.792, 5.931, -10.985], [3.008, 2.897, -11.012], [7.393, 1.962, -10.851], [0.74, 6.411, -10.86], [0.342, 11.064, -10.171], [4.167, 9.628, -10.044], [2.894, 7.38, -9.878], [5.237, 3.625, -9.906], [0.929, 3.996, -10.021], [5.55, 0.036, -9.813], [4.156, 1.65, -9.782], [5.433, 7.861, -9.644], [2.925, 11.446, -9.658], [6.795, 5.595, -9.502], [3.124, 4.854, -9.598], [1.501, 1.79, -9.253], [1.616, 9.6, -8.695], [6.638, 9.704, -8.697], [6.489, 1.987, -8.676], [2.095, 7.638, -7.577], [4.879, 5.864, -8.362], [1.71, 3.824, -7.667], [5.9, 7.676, -7.499], [5.648, 3.954, -7.55], [1.334, 5.858, -8.524], [2.037, 11.679, -7.527], [5.877, 11.619, -7.47], [3.921, 0.015, -6.117], [3.702, 3.856, -6.211], [3.958, 7.741, -6.137], [0.092, 0.0, -6.146], [-0.104, 3.895, -6.172], [0.124, 7.703, -6.196], [3.869, 1.935, -4.788], [3.869, 5.804, -4.788], [3.869, 9.673, -4.788], [0.0, 1.935, -4.788], [0.0, 5.804, -4.788], [0.0, 9.673, -4.788], [5.804, 9.673, -3.42], [5.804, 1.935, -3.42], [5.804, 5.804, -3.42], [1.935, 9.673, -3.42], [1.935, 1.935, -3.42], [1.935, 5.804, -3.42], [5.804, 11.608, -2.052], [5.804, 3.869, -2.052], [5.804, 7.738, -2.052], [1.935, 11.608, -2.052], [1.935, 3.869, -2.052], [1.935, 7.738, -2.052], [0.0, 7.738, -0.684], [0.0, 0.0, -0.684], [0.0, 3.869, -0.684], [3.869, 7.738, -0.684], [3.869, 0.0, -0.684], [3.869, 3.869, -0.684], [0.0, 9.673, 0.684], [0.0, 1.935, 0.684], [0.0, 5.804, 0.684], [3.869, 9.673, 0.684], [3.869, 1.935, 0.684], [3.869, 5.804, 0.684], [1.935, 5.804, 2.052], [1.935, 9.673, 2.052], [1.935, 1.935, 2.052], [5.804, 5.804, 2.052], [5.804, 9.673, 2.052], [5.804, 1.935, 2.052], [1.935, 7.738, 3.42], [1.935, 11.608, 3.42], [1.935, 3.869, 3.42], [5.804, 7.738, 3.42], [5.804, 11.608, 3.42], [5.804, 3.869, 3.42], [3.869, 3.869, 4.788], [3.869, 7.738, 4.788], [3.869, 0.0, 4.788], [7.738, 3.869, 4.788], [7.738, 7.738, 4.788], [7.738, 0.0, 4.788], [3.879, 5.814, 6.164], [3.871, 9.676, 6.199], [3.902, 1.922, 6.141], [7.733, 5.82, 6.154], [7.703, 9.668, 6.176], [7.733, 1.921, 6.148], [1.958, 1.905, 7.457], [1.93, 5.843, 7.5], [1.899, 9.666, 7.531], [5.814, 5.828, 7.535], [5.814, 1.875, 7.54], [5.802, 9.709, 7.611], [1.934, 3.871, 8.763], [5.865, 3.846, 8.838], [1.93, 11.61, 8.842], [1.881, 7.729, 8.945], [5.734, 7.736, 8.976], [5.844, 0.02, 9.066], [3.866, 3.849, 10.06], [0.07, 3.64, 10.223], [3.785, 11.532, 10.349], [7.683, 7.792, 10.372], [0.164, 0.401, 10.387], [3.751, 7.949, 10.415], [2.688, 1.818, 11.622], [0.064, 5.574, 11.641], [3.684, 5.622, 11.784], [1.119, 9.674, 11.785], [5.448, 8.927, 12.005], [0.521, 2.178, 11.994], [3.389, 9.919, 12.048], [1.766, 6.866, 12.067], [5.846, 6.504, 12.106], [6.01, 2.066, 12.136], [6.772, 10.71, 12.19], [4.096, 3.322, 12.299], [4.46, 0.586, 12.749], [7.44, 8.26, 12.793], [6.549, 4.062, 12.841], [1.382, 11.567, 12.86], [1.905, 4.463, 12.881], [3.88, 7.636, 12.95], [1.88, 8.96, 13.774], [2.548, 2.022, 13.791], [4.442, 5.205, 13.813], [7.002, 1.109, 13.833], [0.042, 5.927, 13.838], [5.163, 9.812, 13.912], [5.021, 2.632, 14.549], [7.596, 10.336, 14.554], [2.374, 6.48, 14.563], [3.132, 11.097, 14.597], [0.512, 3.324, 14.592], [5.758, 7.261, 14.606], [2.893, 4.003, 15.283], [0.344, 7.88, 15.332], [5.447, 0.151, 15.351], [1.118, 0.817, 15.361], [6.268, 4.719, 15.373], [3.686, 8.552, 15.376], [3.418, 1.536, 16.094], [6.024, 9.242, 16.136], [0.836, 5.362, 16.117], [6.834, 2.146, 16.178], [1.679, 9.875, 16.175], [4.25, 6.038, 16.159], [1.411, 2.833, 16.924], [3.981, 10.548, 16.925], [6.586, 6.696, 16.939], [7.336, 11.27, 16.922], [2.17, 7.396, 16.951], [4.738, 3.556, 16.936], [1.973, 0.306, 17.704], [4.537, 8.038, 17.718], [7.123, 4.207, 17.729], [2.686, 4.906, 17.723], [5.269, 1.039, 17.728], [0.121, 8.758, 17.765], [7.648, 1.662, 18.478], [2.48, 9.419, 18.5], [5.053, 5.582, 18.487], [3.269, 2.381, 18.557], [5.824, 10.133, 18.502], [0.702, 6.264, 18.587], [5.586, 3.067, 19.22], [0.387, 10.777, 19.241], [2.97, 6.94, 19.292], [1.191, 3.808, 19.372], [3.829, 11.495, 19.348], [6.374, 7.561, 19.357]]}, "structure_relaxed_in_r2scan": {"lattice_angstrom": [[7.738, 0.0, 0.0], [0.0, 11.608, 0.0], [-2.337, -5.17, 33.42]], "species": ["Ni", "Ni", "Ni", "Ni", "Ni", "Ni", "Mo", "Mo", "Mo", "Mo", "Mo", "Mo", "P", "Ni", "Ni", "Ni", "Ni", "Ni", "Ni", "Ni", "Ni", "Ni", "Ni", "Ni", "Ni", "P", "Ni", "Ni", "Ni", "Ni", "P", "Ni", "Ni", "Al", "Al", "Al", "Al", "Al", "Al", "P", "Ni", "P", "P", "P", "Ni", "P", "P", "Al", "Al", "Al", "Al", "Al", "Al", "P", "P", "P", "P", "P", "P", "Al", "Al", "Al", "Al", "Al", "Al", "P", "P", "P", "P", "P", "P", "Al", "Al", "Al", "Al", "Al", "Al", "P", "P", "P", "P", "P", "P", "Al", "Al", "Al", "Al", "Al", "Al", "P", "P", "P", "P", "P", "P", "Al", "Al", "Al", "Al", "Al", "Al", "P", "P", "P", "P", "P", "P", "Al", "Al", "Al", "Al", "Al", "Al", "P", "P", "P", "P", "P", "P", "Al", "Al", "Al", "Al", "Al", "Al", "P", "P", "P", "P", "P", "Ni", "Ni", "Ni", "Ni", "P", "Ni", "Ni", "Ni", "Ni", "Ni", "Ni", "Ni", "Ni", "Ni", "Ni", "Ni", "Ni", "Ni", "Ni", "Mo", "Mo", "Mo", "Mo", "Mo", "Mo", "Ni", "Ni", "Ni", "Ni", "Ni", "Ni", "Ni", "Ni", "Ni", "Ni", "Ni", "Ni", "Ni", "Ni", "Ni", "Ni", "Ni", "Ni", "Mo", "Mo", "Mo", "Mo", "Mo", "Mo", "Ni", "Ni", "Ni", "Ni", "Ni", "Ni", "Ni", "Ni", "Ni", "Ni", "Ni", "Ni"], "cartesian_positions_angstrom": [[5.866, 9.594, -13.45], [4.122, 6.391, -13.347], [3.292, 1.853, -13.324], [0.687, 5.648, -13.354], [1.534, 10.397, -13.313], [6.652, 2.558, -13.311], [4.623, 3.992, -12.556], [2.047, 7.613, -12.567], [1.161, 3.176, -12.525], [7.11, 0.078, -12.439], [3.964, 10.991, -12.308], [6.472, 7.102, -12.355], [0.194, 9.153, -12.061], [4.277, 8.328, -11.836], [2.561, 5.222, -11.866], [5.122, 1.605, -11.744], [1.774, 0.769, -11.707], [6.911, 4.544, -11.732], [2.15, 9.619, -11.086], [6.154, 9.691, -11.083], [4.802, 5.954, -11.004], [3.038, 2.916, -11.023], [7.394, 1.984, -10.85], [0.75, 6.411, -10.934], [0.332, 11.097, -10.175], [4.147, 9.638, -10.065], [2.863, 7.401, -9.965], [5.272, 3.642, -9.924], [0.959, 3.988, -10.067], [5.554, 0.026, -9.82], [4.162, 1.646, -9.815], [5.399, 7.874, -9.631], [2.907, 11.45, -9.649], [6.839, 5.612, -9.563], [3.164, 4.865, -9.611], [1.511, 1.798, -9.265], [1.637, 9.601, -8.715], [6.659, 9.687, -8.716], [6.482, 1.98, -8.678], [2.064, 7.645, -7.564], [4.967, 5.827, -8.396], [1.684, 3.847, -7.688], [5.872, 7.652, -7.492], [5.643, 3.923, -7.532], [1.377, 5.885, -8.592], [2.034, 11.683, -7.52], [5.895, 11.594, -7.472], [3.929, 0.016, -6.126], [3.686, 3.848, -6.219], [3.933, 7.746, -6.136], [0.099, -0.004, -6.141], [-0.115, 3.894, -6.161], [0.103, 7.703, -6.188], [3.869, 1.935, -4.788], [3.869, 5.804, -4.788], [3.869, 9.673, -4.788], [0.0, 1.935, -4.788], [0.0, 5.804, -4.788], [0.0, 9.673, -4.788], [5.804, 9.673, -3.42], [5.804, 1.935, -3.42], [5.804, 5.804, -3.42], [1.935, 9.673, -3.42], [1.935, 1.935, -3.42], [1.935, 5.804, -3.42], [5.804, 11.608, -2.052], [5.804, 3.869, -2.052], [5.804, 7.738, -2.052], [1.935, 11.608, -2.052], [1.935, 3.869, -2.052], [1.935, 7.738, -2.052], [0.0, 7.738, -0.684], [0.0, 0.0, -0.684], [0.0, 3.869, -0.684], [3.869, 7.738, -0.684], [3.869, 0.0, -0.684], [3.869, 3.869, -0.684], [0.0, 9.673, 0.684], [0.0, 1.935, 0.684], [0.0, 5.804, 0.684], [3.869, 9.673, 0.684], [3.869, 1.935, 0.684], [3.869, 5.804, 0.684], [1.935, 5.804, 2.052], [1.935, 9.673, 2.052], [1.935, 1.935, 2.052], [5.804, 5.804, 2.052], [5.804, 9.673, 2.052], [5.804, 1.935, 2.052], [1.935, 7.738, 3.42], [1.935, 11.608, 3.42], [1.935, 3.869, 3.42], [5.804, 7.738, 3.42], [5.804, 11.608, 3.42], [5.804, 3.869, 3.42], [3.869, 3.869, 4.788], [3.869, 7.738, 4.788], [3.869, 0.0, 4.788], [7.738, 3.869, 4.788], [7.738, 7.738, 4.788], [7.738, 0.0, 4.788], [3.882, 5.811, 6.157], [3.874, 9.677, 6.189], [3.891, 1.926, 6.141], [7.732, 5.817, 6.146], [7.699, 9.669, 6.169], [7.725, 1.925, 6.151], [1.948, 1.907, 7.472], [1.932, 5.845, 7.493], [1.9, 9.674, 7.518], [5.815, 5.826, 7.535], [5.8, 1.878, 7.543], [5.799, 9.705, 7.613], [1.904, 3.883, 8.779], [5.838, 3.849, 8.852], [1.917, 11.605, 8.855], [1.897, 7.743, 8.92], [5.753, 7.731, 8.975], [5.816, 0.021, 9.06], [3.836, 3.855, 10.083], [0.039, 3.609, 10.23], [3.77, 11.566, 10.377], [7.716, 7.748, 10.362], [0.128, 0.382, 10.391], [3.763, 7.856, 10.411], [2.691, 1.854, 11.575], [0.05, 5.554, 11.657], [3.652, 5.636, 11.795], [1.097, 9.673, 11.759], [5.433, 8.904, 11.989], [0.552, 2.16, 12.005], [3.371, 9.927, 12.083], [1.729, 6.851, 12.122], [5.83, 6.463, 12.126], [6.004, 2.004, 12.064], [6.734, 10.721, 12.216], [4.109, 3.295, 12.341], [4.509, 0.55, 12.793], [7.424, 8.259, 12.808], [6.596, 3.965, 12.851], [1.361, 11.542, 12.872], [1.914, 4.454, 12.888], [3.859, 7.634, 12.942], [1.877, 8.969, 13.778], [2.556, 1.991, 13.782], [4.454, 5.213, 13.814], [7.012, 1.151, 13.833], [0.036, 5.91, 13.84], [5.174, 9.792, 13.92], [5.028, 2.628, 14.558], [7.594, 10.328, 14.555], [2.37, 6.472, 14.571], [3.128, 11.097, 14.586], [0.531, 3.333, 14.641], [5.769, 7.27, 14.582], [2.902, 4.005, 15.282], [0.34, 7.896, 15.351], [5.461, 0.154, 15.353], [1.123, 0.802, 15.368], [6.265, 4.706, 15.384], [3.69, 8.541, 15.386], [3.426, 1.511, 16.099], [6.016, 9.224, 16.151], [0.825, 5.386, 16.13], [6.848, 2.141, 16.189], [1.684, 9.896, 16.179], [4.258, 6.061, 16.162], [1.434, 2.829, 16.929], [3.988, 10.573, 16.917], [6.587, 6.721, 16.935], [7.344, 11.266, 16.924], [2.187, 7.409, 16.953], [4.747, 3.553, 16.937], [1.978, 0.299, 17.716], [4.54, 8.041, 17.732], [7.142, 4.197, 17.712], [2.7, 4.935, 17.707], [5.272, 1.059, 17.731], [0.13, 8.784, 17.765], [7.652, 1.676, 18.485], [2.482, 9.442, 18.506], [5.068, 5.601, 18.49], [3.281, 2.378, 18.559], [5.825, 10.134, 18.51], [0.705, 6.278, 18.576], [5.601, 3.08, 19.23], [0.386, 10.798, 19.254], [2.98, 6.931, 19.297], [1.223, 3.831, 19.358], [3.842, 11.523, 19.35], [6.394, 7.603, 19.369]]}}, {"contact_face": "(010)", "contact_strains_percent": [3.0, -2.2], "area_angstrom2": 74.9, "formula": "Al40Mo20Ni69P46", "electron_barrier_eV": 0.78, "hole_barrier_eV": 1.48, "interface_energy_J_per_m2": 0.84, "depth_of_the_deepest_atom_whose_bonding_differs_from_the_bulks_angstrom": 4.1, "k_mesh": [4, 4, 1], "largest_force_eV_per_angstrom": 0.065, "relaxation_settled": true, "thickest_mixed_layer_angstrom": 1.6, "contact_atoms": 89, "contact_atoms_over_3.6_angstrom_from_the_semiconductors": 49, "structure_from_the_learned_potential": {"lattice_angstrom": [[3.869, 7.738, 0.0], [-7.738, 3.869, 0.0], [-1.887, -0.984, 36.287]], "species": ["Ni", "Ni", "Ni", "Ni", "Ni", "Ni", "Ni", "Ni", "Mo", "Mo", "Mo", "Ni", "Mo", "Ni", "Ni", "Ni", "P", "Ni", "Ni", "Ni", "Ni", "Ni", "Ni", "Ni", "P", "P", "P", "P", "P", "Ni", "Ni", "Al", "Al", "Al", "Al", "Al", "P", "P", "P", "P", "P", "Al", "Al", "Al", "Al", "Al", "P", "P", "P", "P", "P", "Al", "Al", "Al", "Al", "Al", "P", "P", "P", "P", "P", "Al", "Al", "Al", "Al", "Al", "P", "P", "P", "P", "P", "Al", "Al", "Al", "Al", "Al", "P", "P", "P", "P", "P", "Al", "Al", "Al", "Al", "Al", "P", "P", "P", "P", "P", "Al", "Al", "Al", "Al", "Al", "P", "P", "P", "P", "P", "Al", "Al", "Al", "Al", "Al", "Ni", "Ni", "P", "P", "P", "Ni", "Ni", "Ni", "Ni", "Ni", "Ni", "P", "P", "Ni", "Ni", "Mo", "Mo", "Mo", "Ni", "Mo", "Ni", "Ni", "Ni", "Ni", "Ni", "Ni", "Ni", "Ni", "Ni", "Ni", "Ni", "Ni", "Ni", "Mo", "Mo", "Mo", "Mo", "Ni", "Ni", "Ni", "Ni", "Ni", "Ni", "Ni", "Ni", "Mo", "Mo", "Mo", "Mo", "Ni", "Ni", "Ni", "Ni", "Ni", "Ni", "Ni", "Ni", "Ni", "Ni", "Ni", "Ni", "Ni", "Ni", "Ni", "Ni", "Mo", "Mo", "Mo", "Mo"], "cartesian_positions_angstrom": [[-6.095, 6.935, -13.832], [-0.569, 1.718, -13.815], [1.348, 5.572, -13.794], [-2.499, 7.527, -13.796], [-2.252, 4.924, -13.798], [-0.348, 8.832, -13.749], [-4.442, 3.646, -13.772], [-4.194, 10.796, -13.731], [-4.398, 8.473, -12.625], [-2.477, 2.64, -12.627], [-0.623, 6.465, -12.596], [-4.074, 5.98, -12.548], [-6.301, 4.765, -12.532], [1.557, 7.818, -12.513], [-0.285, 3.895, -12.532], [-2.241, 9.902, -12.403], [3.448, 7.476, -11.567], [-5.949, 6.959, -11.332], [-0.379, 8.856, -11.236], [-2.144, 4.849, -11.232], [-4.432, 3.74, -11.213], [1.446, 5.579, -11.187], [-2.525, 7.496, -11.138], [-0.282, 1.928, -10.614], [-0.059, 4.118, -10.385], [-4.004, 5.855, -10.362], [-3.906, 9.223, -10.329], [-0.142, 6.946, -10.268], [-2.845, 2.464, -10.277], [1.845, 7.91, -9.976], [-6.778, 3.581, -9.942], [-1.619, 9.46, -9.259], [-6.068, 5.833, -9.062], [-1.823, 5.81, -8.928], [1.931, 5.628, -8.849], [-1.339, 2.063, -8.528], [-5.837, 3.779, -7.741], [1.946, 7.689, -7.544], [-1.94, 7.779, -7.553], [-5.831, 7.629, -7.462], [-1.906, 3.992, -7.364], [-0.022, 7.739, -6.168], [-3.939, 3.865, -6.198], [-3.852, 7.742, -6.158], [0.058, -0.035, -6.2], [0.024, 3.888, -6.068], [0.0, 9.673, -4.788], [-3.869, 5.804, -4.788], [-3.869, 9.673, -4.788], [0.0, 1.935, -4.788], [0.0, 5.804, -4.788], [1.935, 5.804, -3.42], [-1.935, 1.935, -3.42], [-1.935, 5.804, -3.42], [-1.935, 9.673, -3.42], [-5.804, 5.804, -3.42], [1.935, 7.738, -2.052], [-1.935, 3.869, -2.052], [-1.935, 7.738, -2.052], [-5.804, 3.869, -2.052], [1.935, 3.869, -2.052], [-3.869, 7.738, -0.684], [0.0, 0.0, -0.684], [0.0, 3.869, -0.684], [0.0, 7.738, -0.684], [-3.869, 3.869, -0.684], [-3.869, 9.673, 0.684], [0.0, 1.935, 0.684], [0.0, 5.804, 0.684], [-3.869, 1.935, 0.684], [-3.869, 5.804, 0.684], [-1.935, 5.804, 2.052], [-1.935, 9.673, 2.052], [-5.804, 5.804, 2.052], [1.935, 5.804, 2.052], [-1.935, 1.935, 2.052], [-1.935, 7.738, 3.42], [-5.804, 3.869, 3.42], [1.935, 3.869, 3.42], [1.935, 7.738, 3.42], [-1.935, 3.869, 3.42], [0.0, 3.869, 4.788], [0.0, 7.738, 4.788], [-3.869, 3.869, 4.788], [-3.869, 7.738, 4.788], [0.0, 0.0, 4.788], [0.024, 5.807, 6.142], [-3.913, 1.937, 6.143], [-3.916, 5.81, 6.193], [-3.852, 9.676, 6.17], [0.051, 1.918, 6.179], [-1.947, 1.863, 7.421], [-1.926, 5.861, 7.468], [1.954, 5.746, 7.521], [-1.942, 9.749, 7.583], [-5.808, 5.796, 7.679], [-1.906, 3.825, 8.661], [1.775, 7.684, 8.825], [-1.915, 7.798, 8.895], [1.943, 3.915, 9.008], [-5.895, 3.868, 9.079], [-3.767, 3.856, 10.084], [-0.084, 7.42, 10.364], [-3.705, 7.66, 10.405], [-0.337, 3.791, 10.381], [3.054, 7.891, 10.726], [1.809, 4.298, 11.232], [-6.34, 3.966, 11.31], [-2.594, 5.635, 11.453], [-2.848, 2.323, 11.736], [-6.271, 6.066, 11.782], [-0.413, 5.606, 11.882], [-0.649, 2.001, 12.201], [1.227, 8.027, 12.389], [-2.061, 7.773, 12.462], [-4.008, 4.074, 12.494], [-4.313, 6.625, 12.533], [-2.525, 9.951, 12.607], [1.64, 5.876, 12.768], [-4.172, 8.778, 13.664], [-6.055, 4.895, 13.682], [3.365, 7.489, 13.683], [1.239, 3.609, 13.766], [-0.461, 9.477, 13.744], [-2.117, 3.115, 13.763], [-2.396, 5.587, 13.892], [-0.237, 6.893, 13.897], [-0.292, 2.017, 14.948], [-2.469, 10.392, 14.978], [-4.44, 6.572, 15.003], [-2.224, 7.863, 15.023], [1.428, 8.45, 14.995], [-4.134, 4.01, 15.004], [1.677, 5.897, 15.044], [-0.546, 4.594, 15.1], [-0.546, 9.444, 16.228], [3.337, 7.502, 16.208], [-2.515, 5.593, 16.318], [1.383, 3.635, 16.271], [-4.155, 8.823, 16.26], [-0.296, 6.904, 16.309], [-6.096, 4.968, 16.214], [-2.234, 3.017, 16.242], [-2.466, 10.405, 17.48], [1.411, 8.466, 17.482], [-4.415, 6.542, 17.508], [-0.537, 4.598, 17.535], [-2.214, 7.866, 17.539], [1.666, 5.922, 17.536], [-4.151, 3.988, 17.506], [-0.276, 2.047, 17.486], [-0.514, 9.429, 18.733], [3.36, 7.49, 18.732], [-2.458, 5.562, 18.771], [1.419, 3.63, 18.75], [-4.13, 8.822, 18.775], [-0.255, 6.882, 18.785], [-6.063, 4.946, 18.733], [-2.194, 3.007, 18.741], [-2.223, 7.86, 20.016], [1.667, 5.932, 20.027], [-4.147, 3.983, 19.978], [-0.267, 2.05, 19.966], [-2.471, 10.401, 20.002], [1.412, 8.457, 19.991], [-4.403, 6.543, 20.011], [-0.532, 4.602, 20.017], [-0.555, 9.428, 21.194], [3.34, 7.509, 21.266], [-2.487, 5.568, 21.228], [1.394, 3.667, 21.224], [-4.156, 8.845, 21.318], [-0.308, 6.895, 21.269], [-6.084, 4.957, 21.225], [-2.22, 3.014, 21.222]]}, "structure_relaxed_in_r2scan": {"lattice_angstrom": [[3.869, 7.738, 0.0], [-7.738, 3.869, 0.0], [-1.885, -0.994, 36.293]], "species": ["Ni", "Ni", "Ni", "Ni", "Ni", "Ni", "Ni", "Ni", "Mo", "Mo", "Mo", "Ni", "Mo", "Ni", "Ni", "Ni", "P", "Ni", "Ni", "Ni", "Ni", "Ni", "Ni", "Ni", "P", "P", "P", "P", "P", "Ni", "Ni", "Al", "Al", "Al", "Al", "Al", "P", "P", "P", "P", "P", "Al", "Al", "Al", "Al", "Al", "P", "P", "P", "P", "P", "Al", "Al", "Al", "Al", "Al", "P", "P", "P", "P", "P", "Al", "Al", "Al", "Al", "Al", "P", "P", "P", "P", "P", "Al", "Al", "Al", "Al", "Al", "P", "P", "P", "P", "P", "Al", "Al", "Al", "Al", "Al", "P", "P", "P", "P", "P", "Al", "Al", "Al", "Al", "Al", "P", "P", "P", "P", "P", "Al", "Al", "Al", "Al", "Al", "Ni", "Ni", "P", "P", "P", "Ni", "Ni", "Ni", "Ni", "Ni", "Ni", "P", "P", "Ni", "Ni", "Mo", "Mo", "Mo", "Ni", "Mo", "Ni", "Ni", "Ni", "Ni", "Ni", "Ni", "Ni", "Ni", "Ni", "Ni", "Ni", "Ni", "Ni", "Mo", "Mo", "Mo", "Mo", "Ni", "Ni", "Ni", "Ni", "Ni", "Ni", "Ni", "Ni", "Mo", "Mo", "Mo", "Mo", "Ni", "Ni", "Ni", "Ni", "Ni", "Ni", "Ni", "Ni", "Ni", "Ni", "Ni", "Ni", "Ni", "Ni", "Ni", "Ni", "Mo", "Mo", "Mo", "Mo"], "cartesian_positions_angstrom": [[-6.08, 6.939, -13.855], [-0.577, 1.737, -13.856], [1.339, 5.579, -13.796], [-2.499, 7.541, -13.808], [-2.231, 4.93, -13.804], [-0.34, 8.839, -13.754], [-4.455, 3.666, -13.781], [-4.197, 10.803, -13.728], [-4.401, 8.476, -12.627], [-2.476, 2.653, -12.647], [-0.626, 6.472, -12.6], [-4.059, 5.992, -12.564], [-6.309, 4.798, -12.528], [1.576, 7.834, -12.515], [-0.264, 3.892, -12.522], [-2.238, 9.914, -12.422], [3.465, 7.479, -11.556], [-5.932, 6.959, -11.29], [-0.371, 8.858, -11.249], [-2.14, 4.829, -11.204], [-4.429, 3.702, -11.223], [1.455, 5.596, -11.204], [-2.538, 7.498, -11.133], [-0.264, 1.885, -10.617], [-0.044, 4.09, -10.368], [-4.016, 5.809, -10.374], [-3.901, 9.207, -10.343], [-0.184, 6.945, -10.279], [-2.8, 2.47, -10.328], [1.824, 7.902, -9.957], [-6.747, 3.537, -9.935], [-1.622, 9.421, -9.272], [-6.043, 5.804, -9.059], [-1.856, 5.821, -8.917], [1.931, 5.627, -8.865], [-1.361, 2.07, -8.528], [-5.839, 3.776, -7.727], [1.947, 7.687, -7.55], [-1.942, 7.776, -7.544], [-5.836, 7.628, -7.48], [-1.91, 4.0, -7.366], [-0.018, 7.74, -6.168], [-3.945, 3.866, -6.203], [-3.862, 7.744, -6.159], [0.058, -0.038, -6.201], [0.023, 3.889, -6.075], [0.0, 9.673, -4.788], [-3.869, 5.804, -4.788], [-3.869, 9.673, -4.788], [0.0, 1.935, -4.788], [0.0, 5.804, -4.788], [1.935, 5.804, -3.42], [-1.935, 1.935, -3.42], [-1.935, 5.804, -3.42], [-1.935, 9.673, -3.42], [-5.804, 5.804, -3.42], [1.935, 7.738, -2.052], [-1.935, 3.869, -2.052], [-1.935, 7.738, -2.052], [-5.804, 3.869, -2.052], [1.935, 3.869, -2.052], [-3.869, 7.738, -0.684], [0.0, 0.0, -0.684], [0.0, 3.869, -0.684], [0.0, 7.738, -0.684], [-3.869, 3.869, -0.684], [-3.869, 9.673, 0.684], [0.0, 1.935, 0.684], [0.0, 5.804, 0.684], [-3.869, 1.935, 0.684], [-3.869, 5.804, 0.684], [-1.935, 5.804, 2.052], [-1.935, 9.673, 2.052], [-5.804, 5.804, 2.052], [1.935, 5.804, 2.052], [-1.935, 1.935, 2.052], [-1.935, 7.738, 3.42], [-5.804, 3.869, 3.42], [1.935, 3.869, 3.42], [1.935, 7.738, 3.42], [-1.935, 3.869, 3.42], [0.0, 3.869, 4.788], [0.0, 7.738, 4.788], [-3.869, 3.869, 4.788], [-3.869, 7.738, 4.788], [0.0, 0.0, 4.788], [0.018, 5.809, 6.136], [-3.909, 1.936, 6.14], [-3.914, 5.81, 6.186], [-3.86, 9.677, 6.166], [0.049, 1.916, 6.179], [-1.948, 1.862, 7.437], [-1.927, 5.859, 7.469], [1.942, 5.754, 7.526], [-1.943, 9.736, 7.57], [-5.802, 5.79, 7.679], [-1.896, 3.835, 8.667], [1.75, 7.683, 8.853], [-1.925, 7.796, 8.89], [1.949, 3.909, 9.003], [-5.869, 3.85, 9.064], [-3.758, 3.844, 10.074], [-0.118, 7.455, 10.394], [-3.696, 7.654, 10.409], [-0.303, 3.776, 10.371], [3.073, 7.849, 10.726], [1.838, 4.301, 11.24], [-6.315, 3.95, 11.286], [-2.569, 5.645, 11.466], [-2.838, 2.329, 11.723], [-6.264, 6.047, 11.774], [-0.389, 5.594, 11.873], [-0.65, 1.975, 12.188], [1.24, 8.032, 12.396], [-2.071, 7.781, 12.45], [-3.968, 4.082, 12.484], [-4.319, 6.638, 12.534], [-2.536, 9.974, 12.627], [1.649, 5.879, 12.761], [-4.182, 8.801, 13.676], [-6.045, 4.879, 13.682], [3.366, 7.513, 13.664], [1.227, 3.584, 13.752], [-0.444, 9.49, 13.727], [-2.1, 3.095, 13.765], [-2.397, 5.608, 13.884], [-0.232, 6.903, 13.88], [-0.28, 2.011, 14.955], [-2.468, 10.39, 14.97], [-4.447, 6.587, 14.995], [-2.217, 7.864, 15.006], [1.421, 8.463, 15.008], [-4.126, 4.002, 14.991], [1.672, 5.896, 15.017], [-0.56, 4.589, 15.096], [-0.561, 9.437, 16.234], [3.317, 7.506, 16.213], [-2.534, 5.611, 16.316], [1.375, 3.655, 16.275], [-4.154, 8.816, 16.26], [-0.292, 6.91, 16.288], [-6.082, 4.968, 16.223], [-2.232, 3.02, 16.244], [-2.477, 10.412, 17.466], [1.397, 8.479, 17.478], [-4.43, 6.551, 17.493], [-0.552, 4.617, 17.526], [-2.21, 7.87, 17.545], [1.669, 5.93, 17.535], [-4.137, 3.98, 17.516], [-0.258, 2.043, 17.497], [-0.521, 9.429, 18.737], [3.355, 7.5, 18.731], [-2.464, 5.564, 18.762], [1.413, 3.641, 18.747], [-4.121, 8.818, 18.773], [-0.251, 6.872, 18.781], [-6.041, 4.944, 18.726], [-2.168, 2.997, 18.737], [-2.216, 7.854, 20.007], [1.674, 5.932, 20.01], [-4.134, 3.98, 19.962], [-0.249, 2.044, 19.955], [-2.486, 10.417, 20.004], [1.394, 8.465, 19.986], [-4.416, 6.554, 20.011], [-0.548, 4.606, 20.02], [-0.58, 9.451, 21.178], [3.321, 7.504, 21.258], [-2.502, 5.572, 21.216], [1.38, 3.688, 21.216], [-4.143, 8.853, 21.317], [-0.306, 6.886, 21.267], [-6.071, 4.954, 21.237], [-2.209, 3.013, 21.225]]}}, {"contact_face": "(100)", "contact_strains_percent": [6.6, -4.2], "area_angstrom2": 89.8, "formula": "Al48Mo30Ni95P54", "electron_barrier_eV": 0.77, "hole_barrier_eV": 1.49, "interface_energy_J_per_m2": 0.85, "depth_of_the_deepest_atom_whose_bonding_differs_from_the_bulks_angstrom": 4.1, "k_mesh": [4, 4, 1], "largest_force_eV_per_angstrom": 0.092, "relaxation_settled": true, "thickest_mixed_layer_angstrom": 2.3, "contact_atoms": 125, "contact_atoms_over_3.6_angstrom_from_the_semiconductors": 71, "structure_from_the_learned_potential": {"lattice_angstrom": [[3.869, 7.738, 0.0], [-7.738, 7.738, 0.0], [4.453, 0.349, 38.503]], "species": ["Ni", "Ni", "Ni", "Ni", "Mo", "Ni", "Ni", "Ni", "Ni", "Mo", "Ni", "Ni", "Ni", "Ni", "Mo", "Mo", "P", "P", "P", "P", "Mo", "Ni", "P", "Ni", "Ni", "Mo", "Ni", "Mo", "Ni", "P", "Ni", "Ni", "Ni", "Ni", "Ni", "Ni", "Al", "Al", "Al", "Al", "Al", "Al", "P", "P", "P", "P", "P", "P", "Al", "Al", "Al", "Al", "Al", "Al", "P", "P", "P", "P", "P", "P", "Al", "Al", "Al", "Al", "Al", "Al", "P", "P", "P", "P", "P", "P", "Al", "Al", "Al", "Al", "Al", "Al", "P", "P", "P", "P", "P", "P", "Al", "Al", "Al", "Al", "Al", "Al", "P", "P", "P", "P", "P", "P", "Al", "Al", "Al", "Al", "Al", "Al", "P", "P", "P", "P", "P", "P", "Al", "Al", "Al", "Al", "Al", "Al", "P", "P", "P", "P", "P", "P", "Al", "Al", "Al", "Al", "Al", "Al", "Ni", "P", "P", "P", "P", "P", "Ni", "Ni", "Ni", "Ni", "Ni", "Ni", "Ni", "Ni", "Ni", "Mo", "Ni", "Mo", "Ni", "Mo", "P", "Ni", "Ni", "Ni", "Mo", "Mo", "Mo", "Ni", "Ni", "Ni", "Ni", "Ni", "Ni", "Ni", "Ni", "Mo", "Ni", "Ni", "Ni", "Ni", "Ni", "Ni", "Ni", "Ni", "Ni", "Mo", "Mo", "Mo", "Mo", "Ni", "Ni", "Ni", "Ni", "Ni", "Ni", "Ni", "Ni", "Ni", "Ni", "Ni", "Ni", "Ni", "Ni", "Ni", "Ni", "Mo", "Mo", "Mo", "Mo", "Ni", "Ni", "Ni", "Ni", "Ni", "Ni", "Ni", "Ni", "Mo", "Mo", "Mo", "Mo", "Ni", "Ni", "Ni", "Ni", "Ni", "Ni", "Ni", "Ni", "Ni", "Ni", "Ni", "Ni", "Ni", "Ni", "Ni", "Ni", "Mo", "Mo", "Mo", "Mo"], "cartesian_positions_angstrom": [[2.355, 6.709, -13.45], [-5.169, 11.963, -13.374], [-4.752, 7.091, -13.339], [-2.751, 10.952, -13.337], [-4.926, 9.517, -13.351], [-4.463, 4.705, -13.283], [0.466, 2.744, -13.304], [-2.193, 6.194, -13.286], [-2.562, 8.607, -13.296], [-0.077, 7.614, -13.265], [2.09, 9.078, -13.219], [-7.118, 8.092, -13.315], [-0.38, 10.018, -13.188], [0.219, 5.216, -13.198], [-3.009, 13.41, -13.074], [-1.958, 3.753, -12.933], [-3.617, 7.592, -11.557], [-3.712, 11.594, -11.414], [0.058, 3.923, -11.366], [-3.65, 4.091, -11.256], [2.429, 5.641, -11.266], [-5.803, 10.698, -11.281], [1.22, 7.702, -11.16], [-5.046, 5.834, -11.119], [-5.702, 8.248, -11.258], [-0.366, 1.429, -11.125], [-1.63, 10.838, -11.087], [-1.281, 8.199, -11.115], [0.78, 9.766, -10.9], [-3.286, 14.483, -10.65], [-2.552, 5.884, -10.906], [-3.71, 9.578, -10.718], [-0.123, 5.962, -10.589], [-1.65, 3.801, -10.044], [-4.511, 11.639, -9.327], [-3.715, 7.473, -9.239], [-5.996, 9.559, -9.163], [-2.16, 9.769, -8.963], [-5.662, 5.847, -8.866], [-1.584, 1.728, -8.88], [1.546, 5.729, -8.807], [-1.668, 5.945, -8.784], [-1.922, 3.84, -7.624], [-5.726, 7.79, -7.551], [-1.991, 11.648, -7.535], [-5.852, 11.474, -7.533], [-1.956, 7.872, -7.495], [1.921, 7.651, -7.45], [0.029, -0.018, -6.154], [-0.039, 3.858, -6.17], [0.0, 7.752, -6.118], [0.003, 11.604, -6.201], [-3.872, 7.75, -6.12], [-3.922, 11.61, -6.151], [0.0, 1.935, -4.788], [0.0, 5.804, -4.788], [0.0, 9.673, -4.788], [-3.869, 5.804, -4.788], [-3.869, 9.673, -4.788], [-3.869, 13.542, -4.788], [-5.804, 5.804, -3.42], [-5.804, 9.673, -3.42], [1.935, 5.804, -3.42], [1.935, 9.673, -3.42], [-1.935, 5.804, -3.42], [-1.935, 9.673, -3.42], [-5.804, 7.738, -2.052], [-5.804, 11.608, -2.052], [1.935, 7.738, -2.052], [-1.935, 3.869, -2.052], [-1.935, 7.738, -2.052], [-1.935, 11.608, -2.052], [0.0, 11.608, -0.684], [-3.869, 7.738, -0.684], [-3.869, 11.608, -0.684], [0.0, 0.0, -0.684], [0.0, 3.869, -0.684], [0.0, 7.738, -0.684], [-3.869, 5.804, 0.684], [-3.869, 9.673, 0.684], [-3.869, 13.542, 0.684], [0.0, 1.935, 0.684], [0.0, 5.804, 0.684], [0.0, 9.673, 0.684], [1.935, 9.673, 2.052], [-1.935, 5.804, 2.052], [-1.935, 9.673, 2.052], [-1.935, 13.542, 2.052], [-5.804, 9.673, 2.052], [1.935, 5.804, 2.052], [-1.935, 3.869, 3.42], [-1.935, 7.738, 3.42], [-1.935, 11.608, 3.42], [-5.804, 7.738, 3.42], [-5.804, 11.608, 3.42], [1.935, 7.738, 3.42], [0.0, 0.0, 4.788], [0.0, 3.869, 4.788], [0.0, 7.738, 4.788], [-3.869, 3.869, 4.788], [-3.869, 7.738, 4.788], [-3.869, 11.608, 4.788], [-0.025, 1.93, 6.136], [-0.014, 5.81, 6.2], [-0.039, 9.669, 6.14], [-3.824, 5.824, 6.215], [-3.863, 9.663, 6.138], [-3.848, 13.538, 6.162], [-5.808, 9.652, 7.453], [-1.977, 1.95, 7.472], [1.955, 5.778, 7.515], [-1.953, 9.633, 7.536], [-1.917, 13.547, 7.545], [-1.904, 5.869, 7.658], [2.027, 7.753, 8.818], [1.903, 3.805, 8.845], [-5.685, 7.779, 8.872], [-1.978, 11.564, 8.874], [-2.019, 3.832, 8.897], [-1.743, 7.862, 9.126], [-7.641, 7.904, 10.145], [-0.046, 3.716, 10.179], [-3.907, 11.476, 10.225], [-0.069, 11.271, 10.289], [-3.774, 7.766, 10.352], [0.475, 7.687, 10.571], [-1.126, 9.277, 11.099], [-4.304, 13.587, 11.292], [-4.4, 5.706, 11.439], [-0.452, 5.53, 11.677], [-0.328, 1.949, 11.846], [-4.155, 9.618, 11.872], [1.62, 6.239, 12.475], [-2.427, 13.122, 12.508], [1.602, 8.822, 12.602], [0.574, 3.938, 12.749], [-0.274, 11.667, 12.698], [-4.86, 7.413, 12.792], [-2.491, 10.746, 12.757], [-1.789, 3.466, 12.752], [-6.075, 9.51, 12.847], [-2.514, 5.919, 12.89], [-0.414, 7.412, 12.846], [-4.767, 11.828, 12.9], [-2.604, 8.345, 12.858], [-3.708, 15.257, 12.918], [-0.53, 9.573, 13.195], [1.48, 5.225, 14.8], [1.0, 10.075, 14.81], [-0.486, 1.356, 14.851], [-5.426, 5.746, 14.8], [-3.765, 9.596, 14.74], [1.262, 7.624, 14.804], [-3.088, 4.74, 14.927], [-3.601, 12.044, 14.9], [-3.368, 7.18, 14.904], [-5.894, 8.141, 14.908], [-0.909, 6.187, 14.935], [-1.358, 11.022, 14.924], [-6.096, 10.599, 14.964], [-1.235, 8.569, 14.979], [-0.703, 3.806, 14.929], [-4.142, 14.351, 15.042], [-2.173, 3.557, 16.955], [-0.216, 7.44, 16.951], [-5.085, 9.383, 16.92], [-3.061, 13.235, 16.963], [-0.713, 12.28, 16.95], [-2.703, 8.414, 16.936], [0.229, 2.6, 16.966], [2.123, 6.472, 16.964], [-0.469, 9.846, 16.974], [-2.404, 5.989, 16.97], [-7.272, 7.916, 16.982], [-5.265, 11.809, 16.932], [1.928, 8.904, 16.909], [0.034, 5.033, 16.969], [-4.84, 6.975, 16.932], [-2.889, 10.805, 16.899], [1.022, 10.094, 19.026], [-0.914, 6.224, 19.031], [-5.764, 8.17, 19.019], [-3.832, 12.025, 19.033], [-3.119, 4.753, 19.025], [-1.198, 8.619, 19.007], [-6.011, 10.574, 19.016], [-4.093, 14.42, 19.022], [-1.436, 11.067, 19.013], [-3.361, 7.195, 19.018], [-0.456, 1.394, 19.032], [1.492, 5.252, 19.041], [-0.678, 3.825, 19.049], [1.253, 7.689, 19.023], [-3.597, 9.628, 19.01], [-5.516, 5.763, 19.032], [-2.169, 3.577, 21.1], [-0.244, 7.44, 21.092], [-5.086, 9.394, 21.088], [-3.159, 13.234, 21.107], [-0.708, 12.28, 21.097], [-2.656, 8.415, 21.084], [0.277, 2.604, 21.117], [2.179, 6.467, 21.108], [-0.483, 9.85, 21.07], [-2.411, 5.979, 21.106], [-7.258, 7.905, 21.096], [-5.32, 11.779, 21.165], [1.96, 8.91, 21.095], [0.036, 5.049, 21.129], [-4.807, 6.992, 21.099], [-2.896, 10.849, 21.111], [1.023, 10.09, 23.139], [-0.948, 6.214, 23.19], [-5.771, 8.206, 23.13], [-3.859, 12.037, 23.261], [-3.094, 4.769, 23.185], [-1.178, 8.628, 23.126], [-6.02, 10.595, 23.307], [-4.086, 14.422, 23.161], [-1.425, 11.06, 23.142], [-3.296, 7.182, 23.163], [-0.45, 1.392, 23.176], [1.51, 5.253, 23.257], [-0.666, 3.818, 23.174], [1.24, 7.667, 23.141], [-3.625, 9.616, 23.169], [-5.545, 5.765, 23.126]]}, "structure_relaxed_in_r2scan": {"lattice_angstrom": [[3.869, 7.738, 0.0], [-7.738, 7.738, 0.0], [4.465, 0.358, 38.542]], "species": ["Ni", "Ni", "Ni", "Ni", "Mo", "Ni", "Ni", "Ni", "Ni", "Mo", "Ni", "Ni", "Ni", "Ni", "Mo", "Mo", "P", "P", "P", "P", "Mo", "Ni", "P", "Ni", "Ni", "Mo", "Ni", "Mo", "Ni", "P", "Ni", "Ni", "Ni", "Ni", "Ni", "Ni", "Al", "Al", "Al", "Al", "Al", "Al", "P", "P", "P", "P", "P", "P", "Al", "Al", "Al", "Al", "Al", "Al", "P", "P", "P", "P", "P", "P", "Al", "Al", "Al", "Al", "Al", "Al", "P", "P", "P", "P", "P", "P", "Al", "Al", "Al", "Al", "Al", "Al", "P", "P", "P", "P", "P", "P", "Al", "Al", "Al", "Al", "Al", "Al", "P", "P", "P", "P", "P", "P", "Al", "Al", "Al", "Al", "Al", "Al", "P", "P", "P", "P", "P", "P", "Al", "Al", "Al", "Al", "Al", "Al", "P", "P", "P", "P", "P", "P", "Al", "Al", "Al", "Al", "Al", "Al", "Ni", "P", "P", "P", "P", "P", "Ni", "Ni", "Ni", "Ni", "Ni", "Ni", "Ni", "Ni", "Ni", "Mo", "Ni", "Mo", "Ni", "Mo", "P", "Ni", "Ni", "Ni", "Mo", "Mo", "Mo", "Ni", "Ni", "Ni", "Ni", "Ni", "Ni", "Ni", "Ni", "Mo", "Ni", "Ni", "Ni", "Ni", "Ni", "Ni", "Ni", "Ni", "Ni", "Mo", "Mo", "Mo", "Mo", "Ni", "Ni", "Ni", "Ni", "Ni", "Ni", "Ni", "Ni", "Ni", "Ni", "Ni", "Ni", "Ni", "Ni", "Ni", "Ni", "Mo", "Mo", "Mo", "Mo", "Ni", "Ni", "Ni", "Ni", "Ni", "Ni", "Ni", "Ni", "Mo", "Mo", "Mo", "Mo", "Ni", "Ni", "Ni", "Ni", "Ni", "Ni", "Ni", "Ni", "Ni", "Ni", "Ni", "Ni", "Ni", "Ni", "Ni", "Ni", "Mo", "Mo", "Mo", "Mo"], "cartesian_positions_angstrom": [[2.343, 6.711, -13.452], [-5.213, 11.982, -13.388], [-4.722, 7.085, -13.358], [-2.77, 10.949, -13.368], [-4.934, 9.537, -13.338], [-4.51, 4.666, -13.284], [0.432, 2.733, -13.298], [-2.187, 6.204, -13.305], [-2.594, 8.603, -13.306], [-0.088, 7.57, -13.315], [2.056, 9.057, -13.24], [-7.136, 8.086, -13.324], [-0.372, 9.989, -13.144], [0.19, 5.193, -13.231], [-3.012, 13.423, -13.103], [-1.984, 3.746, -12.912], [-3.658, 7.622, -11.533], [-3.802, 11.566, -11.47], [0.006, 3.888, -11.37], [-3.658, 4.1, -11.247], [2.437, 5.67, -11.265], [-5.845, 10.681, -11.287], [1.187, 7.811, -11.221], [-5.051, 5.856, -11.122], [-5.734, 8.264, -11.281], [-0.451, 1.378, -11.128], [-1.698, 10.947, -11.167], [-1.308, 8.196, -11.158], [0.512, 9.794, -10.622], [-3.282, 14.49, -10.669], [-2.554, 5.904, -10.914], [-3.687, 9.586, -10.664], [-0.114, 5.964, -10.651], [-1.696, 3.8, -10.061], [-4.614, 11.63, -9.366], [-3.578, 7.497, -9.209], [-6.082, 9.551, -9.159], [-1.886, 9.777, -9.025], [-5.594, 5.857, -8.859], [-1.623, 1.742, -8.836], [1.536, 5.756, -8.815], [-1.627, 5.93, -8.794], [-1.921, 3.847, -7.603], [-5.758, 7.801, -7.547], [-1.945, 11.641, -7.55], [-5.836, 11.478, -7.532], [-1.948, 7.876, -7.51], [1.918, 7.648, -7.433], [0.026, -0.019, -6.15], [-0.028, 3.857, -6.176], [-0.01, 7.749, -6.12], [0.009, 11.607, -6.193], [-3.874, 7.753, -6.136], [-3.886, 11.609, -6.167], [0.0, 1.935, -4.788], [0.0, 5.804, -4.788], [0.0, 9.673, -4.788], [-3.869, 5.804, -4.788], [-3.869, 9.673, -4.788], [-3.869, 13.542, -4.788], [-5.804, 5.804, -3.42], [-5.804, 9.673, -3.42], [1.935, 5.804, -3.42], [1.935, 9.673, -3.42], [-1.935, 5.804, -3.42], [-1.935, 9.673, -3.42], [-5.804, 7.738, -2.052], [-5.804, 11.608, -2.052], [1.935, 7.738, -2.052], [-1.935, 3.869, -2.052], [-1.935, 7.738, -2.052], [-1.935, 11.608, -2.052], [0.0, 11.608, -0.684], [-3.869, 7.738, -0.684], [-3.869, 11.608, -0.684], [0.0, 0.0, -0.684], [0.0, 3.869, -0.684], [0.0, 7.738, -0.684], [-3.869, 5.804, 0.684], [-3.869, 9.673, 0.684], [-3.869, 13.542, 0.684], [0.0, 1.935, 0.684], [0.0, 5.804, 0.684], [0.0, 9.673, 0.684], [1.935, 9.673, 2.052], [-1.935, 5.804, 2.052], [-1.935, 9.673, 2.052], [-1.935, 13.542, 2.052], [-5.804, 9.673, 2.052], [1.935, 5.804, 2.052], [-1.935, 3.869, 3.42], [-1.935, 7.738, 3.42], [-1.935, 11.608, 3.42], [-5.804, 7.738, 3.42], [-5.804, 11.608, 3.42], [1.935, 7.738, 3.42], [0.0, 0.0, 4.788], [0.0, 3.869, 4.788], [0.0, 7.738, 4.788], [-3.869, 3.869, 4.788], [-3.869, 7.738, 4.788], [-3.869, 11.608, 4.788], [-0.007, 1.931, 6.138], [-0.012, 5.815, 6.187], [-0.038, 9.67, 6.132], [-3.816, 5.828, 6.202], [-3.86, 9.664, 6.135], [-3.84, 13.542, 6.15], [-5.794, 9.641, 7.476], [-1.972, 1.962, 7.456], [1.959, 5.785, 7.497], [-1.95, 9.637, 7.537], [-1.909, 13.567, 7.537], [-1.896, 5.903, 7.654], [2.063, 7.761, 8.792], [1.874, 3.821, 8.839], [-5.609, 7.767, 8.906], [-2.009, 11.586, 8.84], [-2.061, 3.856, 8.857], [-1.704, 7.885, 9.142], [-7.598, 7.874, 10.117], [-0.098, 3.718, 10.125], [-3.928, 11.484, 10.202], [-0.11, 11.277, 10.244], [-3.687, 7.727, 10.436], [0.572, 7.663, 10.588], [-1.038, 9.233, 11.135], [-4.3, 13.605, 11.287], [-4.537, 5.67, 11.455], [-0.482, 5.487, 11.676], [-0.325, 1.987, 11.763], [-4.181, 9.628, 11.838], [1.6, 6.222, 12.474], [-2.507, 13.11, 12.665], [1.583, 8.857, 12.548], [0.553, 3.946, 12.813], [-0.29, 11.593, 12.634], [-4.901, 7.398, 12.844], [-2.521, 10.706, 12.792], [-1.795, 3.462, 12.796], [-6.114, 9.518, 12.812], [-2.583, 5.9, 12.808], [-0.455, 7.374, 12.825], [-4.764, 11.814, 12.83], [-2.641, 8.332, 12.834], [-3.795, 15.31, 12.92], [-0.534, 9.536, 13.232], [1.481, 5.207, 14.813], [0.994, 10.051, 14.826], [-0.517, 1.338, 14.917], [-5.423, 5.761, 14.855], [-3.77, 9.542, 14.771], [1.252, 7.601, 14.793], [-3.08, 4.694, 14.867], [-3.641, 12.028, 14.878], [-3.313, 7.124, 14.893], [-5.931, 8.165, 14.93], [-0.952, 6.162, 14.915], [-1.36, 11.016, 14.921], [-6.064, 10.59, 14.979], [-1.246, 8.543, 14.982], [-0.685, 3.776, 14.939], [-4.13, 14.332, 15.065], [-2.149, 3.55, 16.957], [-0.22, 7.432, 16.948], [-5.084, 9.385, 16.944], [-3.025, 13.21, 16.966], [-0.691, 12.286, 16.957], [-2.714, 8.419, 16.937], [0.247, 2.602, 16.98], [2.076, 6.486, 16.952], [-0.489, 9.846, 16.992], [-2.414, 5.98, 16.974], [-7.287, 7.904, 17.001], [-5.254, 11.828, 16.956], [1.895, 8.9, 16.929], [0.013, 5.034, 16.975], [-4.835, 6.993, 16.935], [-2.9, 10.804, 16.896], [0.992, 10.092, 19.041], [-0.946, 6.215, 19.04], [-5.798, 8.162, 19.037], [-3.847, 12.013, 19.048], [-3.1, 4.735, 19.043], [-1.19, 8.6, 19.029], [-6.002, 10.559, 19.035], [-4.088, 14.392, 19.02], [-1.43, 11.048, 19.029], [-3.34, 7.171, 19.029], [-0.462, 1.371, 19.04], [1.492, 5.231, 19.047], [-0.671, 3.806, 19.062], [1.248, 7.676, 19.032], [-3.59, 9.611, 19.03], [-5.496, 5.754, 19.046], [-2.141, 3.57, 21.12], [-0.226, 7.436, 21.112], [-5.07, 9.395, 21.102], [-3.126, 13.228, 21.117], [-0.72, 12.285, 21.12], [-2.67, 8.426, 21.109], [0.273, 2.608, 21.137], [2.161, 6.472, 21.112], [-0.496, 9.853, 21.09], [-2.416, 5.982, 21.127], [-7.276, 7.904, 21.101], [-5.328, 11.784, 21.181], [1.943, 8.916, 21.109], [0.02, 5.051, 21.145], [-4.82, 6.999, 21.122], [-2.913, 10.854, 21.134], [0.993, 10.08, 23.163], [-0.944, 6.201, 23.21], [-5.798, 8.2, 23.134], [-3.886, 12.014, 23.281], [-3.093, 4.753, 23.2], [-1.178, 8.612, 23.161], [-6.027, 10.58, 23.338], [-4.098, 14.382, 23.169], [-1.44, 11.035, 23.18], [-3.282, 7.153, 23.19], [-0.447, 1.365, 23.201], [1.495, 5.235, 23.289], [-0.665, 3.792, 23.202], [1.256, 7.654, 23.148], [-3.63, 9.59, 23.192], [-5.551, 5.75, 23.146]]}}], "notes_on_the_results": {"notes": ["in cells 2 and 3 the two interfaces together are rich in the semiconductor's anions, as the search could choose among a face's endings and add atoms; a real contact with fewer to draw on could have another barrier", "in all of its cells the two crystals have mixed, so the interface isn't abrupt: the barrier there is that of the mixed layer found, and not of the contact's own crystal and face, and the interface energy includes the heat of that reaction, as far as this thin cell and short search let it go", "the search could add or remove atoms at the chemical potentials given, as if from a reservoir, and the interface energy includes what that gained; had the two crystals been their only source, with pure elements left over, the same cells would give 1.19 J/m², or less if those elements reacted in turn"]}, "run_times": ["structure search with the learned potential PET-MAD, 3 runs (175 to 227 atoms): 685 to 978 s each on 16 vCPUs (AMD EPYC, Intel Xeon).", "r²SCAN relaxation in our DFT code, 3 runs (175 to 227 atoms): 206 to 586 s each on 16 vCPUs (AMD EPYC, Intel Xeon).", "r²SCAN single point in our DFT code (191 atoms): 897 s on 16 vCPUs (AMD EPYC).", "r²SCAN single point in our DFT code (175 atoms): 287 s on 16 vCPUs (AMD EPYC).", "r²SCAN single point in our DFT code (227 atoms): 379 s on 60 vCPUs (AMD EPYC)."]}